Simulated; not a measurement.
{"formula": "Ir5CuGa4", "space_group": "P4/mmm", "property": "electric field gradients and quadrupole couplings", "method": {"name": "r²SCAN", "program": "dft", "known_error": "These runs use's own PAW data, which differ from the ground state's."}, "notes": ["The gradients are for atoms at rest. Vzz is the tensor's principal value of largest size. A coupling is the size of eQVzz/h, for the isotope's tabulated quadrupole moment Q (Stone, IAEA, INDC(NDS)-0833, 2021). A site's number counts its element's sites in the structure's order.", "Spin–orbit coupling is left out, which can move the gradients at and beside Ir. In our tests it moved some heavy elements' by next to nothing, and Bi's in Bi₂Se₃ by over half."], "caution": "Some of these results are doubtful; see the notes after them.", "values": {"sites": {"Ir1": {"Vzz_1e21_V_per_m2": -2.92, "asymmetry": 0.0, "Vzz_axis": "along c", "isotope": "191Ir", "quadrupole_coupling_size_MHz": 57.6, "highest_NQR_line_MHz": 28.8}, "Ir2": {"Vzz_1e21_V_per_m2": -2.84, "asymmetry": 0.0, "Vzz_axis": "along c", "isotope": "191Ir", "quadrupole_coupling_size_MHz": 56.1, "highest_NQR_line_MHz": 28.0}, "Ir3": {"Vzz_1e21_V_per_m2": 1.55, "asymmetry": 0.0, "Vzz_axis": "along c", "isotope": "191Ir", "quadrupole_coupling_size_MHz": 30.7, "highest_NQR_line_MHz": 15.3}, "Cu": {"Vzz_1e21_V_per_m2": 1.79, "asymmetry": 0.0, "isotope": "63Cu", "quadrupole_coupling_size_MHz": 9.51, "highest_NQR_line_MHz": 4.76}, "Ga1": {"Vzz_1e21_V_per_m2": 0.1, "asymmetry": 0.0, "isotope": "69Ga", "quadrupole_coupling_size_MHz": 0.403, "highest_NQR_line_MHz": 0.201}, "Ga2": {"Vzz_1e21_V_per_m2": 0.32, "asymmetry": 0.0, "isotope": "69Ga", "quadrupole_coupling_size_MHz": 1.33, "highest_NQR_line_MHz": 0.665}}}, "structure": {"cell": {"a": 3.018, "c": 14.966}, "sites": [["Ir", "1a", 0, 0, 0], ["Ir", "2g", 0, 0, 0.2], ["Ir", "2g", 0, 0, 0.3997], ["Cu", "1d", 0.5, 0.5, 0.5], ["Ga", "2h", 0.5, 0.5, 0.1022], ["Ga", "2h", 0.5, 0.5, 0.3078]], "relaxed_in": "r²SCAN", "starting_structure": "a calculated one from the Alexandria database"}, "ground_state": {"method": "r²SCAN", "program": "dft", "energy_above_hull_meV_per_atom": 36, "magnetic_order": "none"}, "notes_on_the_results": {"notes": ["At Ir1, a coarser mesh of k-points changes the gradient by 10%.", "At Ir2, a coarser mesh of k-points changes the gradient by 9%.", "At Ir3, a coarser mesh of k-points changes the gradient by 6%.", "By Löwdin's projections in the DFT code, Ir1's d orbitals hold 8.14 electrons, and dxy + dx²−y² − (dxz + dyz)/2 − dz² is +0.01, with z along the axis of Vzz; Ir2's d orbitals hold 8.14 electrons, and dxy + dx²−y² − (dxz + dyz)/2 − dz² is 0.00, with z along the axis of Vzz; Ir3's d orbitals hold 8.19 electrons, and dxy + dx²−y² − (dxz + dyz)/2 − dz² is −0.01, with z along the axis of Vzz. These counts move charge from anions to cations, so they compare only between sites with like neighbours, and to about 0.03 electron. A positive imbalance makes Vzz more positive, but uneven p orbitals, which aren't counted, often outweigh it.", "The gradient at Ir1, Ir2 and Ir3 is less sure than the known error says.", "At Cu, Ga1 and Ga2, a coarser mesh of k-points may change the gradient by up to a quarter, or by 0.04 × 10²¹ V/m² where it is small."]}, "run_times": {"this_property": ["r²SCAN single point with electric field gradients (10 atoms, 2,888 k-points): 2.7 min on 4 vCPUs (Intel Xeon).", "r²SCAN single point with electric field gradients on a coarser k-mesh as a check (10 atoms, 1,350 k-points): 51 s on 4 vCPUs (Intel Xeon).", "r²SCAN single point (10 atoms, 676 k-points): 26 s on 4 vCPUs (AMD EPYC).", "Together these used 16 vCPU-minutes."]}}